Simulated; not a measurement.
{"formula": "MgIn8Ga2", "space_group": "Cmmm", "property": "optical response and colour of a metal", "method": {"name": "r²SCAN", "program": "dft", "known_error": "In our tests on 21 metals, its reflectance near 633 nm missed the measured one by 4 percentage points in the median, but by 19 to 28 in copper, TiN and AuAl₂, and in an earlier test by 38 in VN."}, "notes": ["The spectrum is that of independent particles, without local fields or spin–orbit coupling. The free electrons' damping isn't calculated, but taken as 0.1 eV. The transitions between bands are smeared by 0.1 eV, and their lifetimes, which would smooth peaks and dips, are left out.", "A reflectance is a flat surface's at normal incidence, and the colour is that of its mirror reflection in daylight. They and ε are means over polarisations. The film is free-standing and has that mean ε, and the sunlight is AM1.5G. The sphere is far smaller than the wavelength, and a value for a range is a mean over photon energy.", "The lowest plasmon is taken as the first energy at which ε₁ rises through zero with an ε₂ under 2, or under 5 if that zero is sharp. The strongest peak of energy loss can lie far higher. Over 8 eV ε₁ often grazes zero, so the plasmon can be many eV wide, and another zero could have counted. Its energy hasn't been tested against measurement."], "structure": {"cell": {"a": 9.538, "b": 13.24, "c": 4.323}, "sites": [["Mg", "2a", 0, 0, 0], ["In", "4g", 0.3292, 0, 0], ["In", "4i", 0, 0.2461, 0], ["In", "8q", 0.1841, 0.1392, 0.5], ["Ga", "4j", 0, 0.3897, 0.5]], "relaxed_in": "r²SCAN", "starting_structure": "a calculated one from the Alexandria database"}, "values": {"unscreened_plasma_energy_of_free_electrons_eV": 7.37, "least_unscreened_plasma_energy_over_polarisations_eV": 7.01, "polarisation_of_plasmon_and_onset": "along c", "lowest_plasmon_eV": 11.47, "interband_onset_eV": null, "reflectance_percent": {"450 nm": 89, "550 nm": 89, "633 nm": 89, "650 nm": 89}, "permittivity_at_633_nm": {"ε1": -41, "ε2": 17}, "interband_ε2": {"0.5 eV": 212, "0.75 eV": 134, "1 eV": 78, "1.25 eV": 52, "1.5 eV": 33, "2 eV": 16, "3 eV": 4.9, "5 eV": 1.2}, "plasmonic_quality_−ε1/ε2_at_633_nm": 2.4, "colour_CIELAB": {"L*": 96, "a*": 0, "b*": 0, "C*": 0}, "sunlight_absorbed_by_an_opaque_piece_percent": 11, "daylight_through_a_10_nm_film_percent": 14, "width_of_hyperbolic_range_eV": 0.0, "absorption_of_a_small_sphere_in_water_um2_per_um3": {"400 to 700 nm": 4.0, "700 to 1350 nm": 1.0}, "mean_interband_ε2_from_800_to_2500_nm": 92}, "ground_state": {"method": "r²SCAN", "program": "dft", "energy_above_hull_meV_per_atom": 89, "magnetic_order": "none"}, "notes_on_the_results": {"notes": ["The free electrons' plasma energy is 7.37 eV (7.1 along a, 7.0 along b and 8.0 along c). The plasmon is given for light polarised along c, where the crystal conducts best. With the transitions between bands, the lowest plasmon lies at 11.47 eV, where that polarisation's ε₁ rises through zero and ε₂, with the free electrons' part, is 0.10.", "For light polarised along c, the ε₂ of the transitions between bands is already over 1 at 0.3 eV, the lowest energy that is looked at, so no onset is given. A clear window, in which it stays under 1 just above the plasmon, is looked for only where the plasmon lies under 5 eV.", "At 633 nm, depending on the polarisation, it reflects 88% along a, 90% along b and 88% along c, a contrast of 2 points.", "The absorption of a small sphere of it in water has no strong, clear peak between 0.5 and 5 eV, but rises to 91 μm² per μm³ by 5 eV. The sphere's plasmon needs ε₁ near −3.5 and a small ε₂."]}, "run_times": {"this_property": ["r²SCAN single point with independent-particle optics (11 atoms, 240 k-points, 120-point k-mesh for the optics, 148 bands, k·p interpolation between the k-points): 2.4 min on 4 vCPUs (Intel Xeon)."]}}